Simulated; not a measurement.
{"step": "Ti(CH3CH(CH3)OH)(CH3CH(CH3)O)2N* → Ti(CH3CH(CH3)O)2N* + CH3CH(CH3)OH*", "face": "TiN(100)", "about": "Part of a network of reactions for the thermal atomic layer deposition of TiN on itself. The slab was cut from the crystal at rev-vdW-DF2's lattice (a = 4.230 Å), and is 6.4 Å thick, with its lowest 50% of atoms held and N and Ti outermost. In rev-vdW-DF2 it had the lowest surface energy of 6 endings with the film's own formula, of 6 low-index faces that aren't polar, each in its smallest cell. In rev-vdW-DF2's tests of this slab with Cl, CO and an adatom, a finer k-mesh than the energies' moved an energy of adsorption by up to 0.03 eV (1.4%), a wider cell (where the site was the same) by 0.010 eV (0.5%), and more held layers by 0.12 eV (6.2%), where the percentages are of those energies' mean size. Its low work function can bring the program's warning of density in the vacuum, but 7.5 Å more vacuum moved the energies of NH₃, NH₂ and Br by under 0.001 eV (0.1% of their binding). Vibrations are taken on a rigid slab, so by the reduced mass the stretch of a bond to one of its N, other than H's, can be a quarter or more too low.", "method": "Plane-wave PAW DFT in our DFT code. rev-vdW-DF2 made the structures and vibrations, from starts that learned potentials proposed, and r²SCAN+rVV10, optB88-vdW and RPBE are single points on those structures. optB88-vdW is close kin to rev-vdW-DF2, so their agreement shows little, and RPBE has no dispersion, so it binds large fragments too weakly. A star marks what is adsorbed. Each fragment is alone in its cell on a clean face, where a film that grows is crowded and rough. Energies are electronic, with no zero-point energy unless they say so. The slab is Ti60N60, with its lowest 60 atoms held, in a cell of 1.34 nm² by 25 Å, with a dipole correction. Its k-mesh is 2×2 shifted for structures and 2×2 shifted for energies, which are extrapolated from a Gaussian smearing of 0.2 eV. Each energy had a search for lower electronic states. rev-vdW-DF2's also tested for a magnet, and the other methods have spin only where it found one. Wavenumbers are with the slab held still, so by the reduced mass the stretch of a bond to one of its atoms is too low, by up to about half where that atom is much the lighter. Reactants and products are each at their lowest found, and apart, from runs that aren't among those timed here. Atoms count as bonded within 1.22 times the sum of their covalent radii plus 0.1 Å, and hollows of different stacking aren't told apart.", "search": "The learned potential PET-MAD began 18 scans and 40 guesses with the bonds half made, and refined the lowest, which it also tried at 24 other places. Another learned potential climbed from 32 copies of the lowest tops. DFT tried 3 of the lowest paths, and a lower one may exist. Moves between sites and conformers are taken to be faster than the step. One calculator jumped between all these structures, which is the likely cause of any warning on its trajectory's energy.", "known_errors": ["Against 15 barriers of small molecules on Ru, Rh, Ir and NiAl, derived from measurements (three are those of functionals that match molecular beams, one of them RPBE), the mean absolute error was 0.41 eV (46% of the mean size) in rev-vdW-DF2, 0.50 (55%) in r²SCAN+rVV10, 0.35 (39%) in optB88-vdW and 0.16 (18%) in RPBE. On average rev-vdW-DF2 put the 7 from the gas 0.56 eV (77%) too low, the 5 splittings on the surface 0.29 eV (31%) too low and the 3 recombinations 0.28 eV (22%) too high. In rev-vdW-DF2, 29 differences between them of over 0.2 eV (0.87 on average) were 58% off, and 86% had the right sign. So rev-vdW-DF2 missed our pass mark (0.2 eV and 25%, with differences under 50% off and 85% right in sign). RPBE met it. Trends between faces are barely tested. No measured case had a halogen, a precursor or a large ligand, or was on Mo or a silicide.", "In all 26 whole reactions that were checked against tabulated enthalpies (of metal halides, carbonyls and RuO₄), all four methods put the way from the gaseous precursor to the film too far uphill, by a mean 1.6 to 1.9 eV a molecule (47% to 57% of the mean size). Their spread doesn't show this error, and how it's shared among the steps is unknown.", "A random 162 steps were searched again on PET-MAD alone, about three times as hard and from another seed. In rev-vdW-DF2 its top was over 0.1 eV lower (about 14% of a typical barrier) in 24, and that much higher in 11. Only 10 of the lower ones were converged saddles that lead to the products, and those were at most 0.5 eV lower.", "As a test of the program alone, VASP made r²SCAN+rVV10 single points on the same structures for 1099 steps of smaller fragments without spin. Its barriers differed from our DFT code's by a mean 0.004 eV (0.6% of their mean size), and by at most 0.03."], "outcome": "The top is a saddle that was converged on DFT's forces, with a negative curvature along its mode. DFT relaxations from its two sides gave the structures before and after it. Those could stop at 0.05 eV/Å, so either may be a shelf and no true minimum.", "top_above_the_reactants_eV": {"rev-vdW-DF2": 0.4, "r²SCAN+rVV10": 0.47, "optB88-vdW": 0.41, "RPBE": 0.16, "range": "0.31 eV, 86% of their mean size (0.07 eV without RPBE)"}, "reaction_energy_eV": {"rev-vdW-DF2": 0.4, "r²SCAN+rVV10": 0.45, "optB88-vdW": 0.46, "RPBE": -0.03, "range": "0.49 eV, 146% of their mean size (0.06 eV without RPBE)", "signs": "too near zero to tell"}, "rates": {"about": "By transition-state theory, at kT/h over the highest in free energy of the top and the two sides, with no tunnelling, diffusion or count of equivalent paths. Where two fragments meet, a constant is per site, and is to be multiplied by both coverages. The adsorbate's atoms vibrate harmonically on a rigid slab, with imaginary modes and those under 50 cm⁻¹ raised to that, which understates the entropy of what is loosely bound.", "°C": [200, 300, 400], "forward": {"rev-vdW-DF2_zero_point_change_to_the_top_eV": -0.02, "rev-vdW-DF2_prefactor_over_the_top_at_300_°C_per_s": "1.3e+13", "log10_rate_constant_per_s": {"rev-vdW-DF2": [9.0, 9.7, 10.3], "r²SCAN+rVV10": [8.3, 9.2, 9.8], "optB88-vdW": [9.0, 9.7, 10.2], "RPBE": [11.6, 11.9, 12.1], "range": [3.3, 2.7, 2.3], "range_without_RPBE": [0.7, 0.5, 0.5]}}, "backward": {"rev-vdW-DF2_zero_point_change_to_the_top_eV": -0.01, "rev-vdW-DF2_prefactor_over_the_top_at_300_°C_per_s": "1.3e+12", "log10_rate_constant_per_s": {"rev-vdW-DF2": [12.2, 12.2, 12.2], "r²SCAN+rVV10": [12.1, 12.1, 12.1], "optB88-vdW": [12.8, 12.7, 12.6], "RPBE": [10.3, 10.6, 10.8], "range": [2.5, 2.1, 1.8], "range_without_RPBE": [0.7, 0.6, 0.5]}}}, "in_rev-vdW-DF2": {"apart": {"Ti(CH3CH(CH3)OH)(CH3CH(CH3)O)2N*": "Ti to 1 N and 4 Ti; O to 1 Ti (×3); N to 1 Ti", "Ti(CH3CH(CH3)O)2N*": "Ti to 1 N and 4 Ti; O to 1 Ti (×2); N to 1 Ti", "CH3CH(CH3)OH*": "O to 1 Ti"}, "along_the_path": {"before": {"eV_against_the_top_on_the_structures_mesh": -0.38, "parting_Ti1–O12_Å": 2.46, "bonded": "Ti to 1 N and 4 Ti; O to 1 Ti (×3); N to 1 Ti"}, "top": {"eV_against_the_top_on_the_structures_mesh": 0.0, "parting_Ti1–O12_Å": 3.67, "bonded": "Ti to 1 N and 4 Ti; O to 1 Ti (×2); N to 1 Ti"}, "after": {"eV_against_the_top_on_the_structures_mesh": -0.17, "parting_Ti1–O12_Å": 4.64, "bonded": "Ti to 1 N and 4 Ti; O to 1 Ti (×3); N to 1 Ti"}}, "at_the_top": {"bonds_to_the_slab_Å": {"Ti1–N(s)": [1.95], "Ti1–Ti(s)": [2.73, 2.96, 3.0, 3.26], "O24–Ti(s)": [2.31], "O35–Ti(s)": [2.17], "N36–Ti(s)": [1.89]}, "own_bonds_Å": {"C2–C6": 1.52, "C6–C8": 1.52, "C6–O12": 1.45, "C14–C18": 1.52, "C18–C20": 1.52, "Ti1–O24": 2.02, "C18–O24": 1.44, "C25–C29": 1.52, "C29–C31": 1.53, "Ti1–O35": 1.99, "C29–O35": 1.43, "Ti1–N36": 1.74}, "bader_charge_e": -0.86, "bader_charges_e": {"Ti1": 1.79, "C2": 0.0, "C6": 0.48, "C8": 0.02, "O12": -1.13, "C14": 0.0, "C18": 0.51, "C20": 0.02, "O24": -1.19, "C25": 0.02, "C29": 0.53, "C31": -0.0, "O35": -1.18, "N36": -1.19}, "work_function_eV": {"clean": 3.18, "with_it": 2.77}, "d_band_centre_of_the_bonded_atoms_when_clean_eV": 0.79, "largest_move_of_a_slab_atom_Å": 0.32, "wavenumbers_cm-1": "49i 34 47 48 53 63 67 81 84 92 107 137 148 164 175 181 188 218 226 230 236 254 265 278 279 282 345 346 364 391 405 423 477 482 496 524 536 567 706 801 811 814 820 886 889 904 907 909 915 922 927 939 1077 1093 1099 1113 1114 1125 1142 1143 1146 1264 1291 1295 1300 1307 1322 1329 1332 1346 1349 1351 1354 1364 1417 1419 1430 1431 1432 1433 1434 1436 1446 1454 1457 1462 2819 2844 2913 2916 2919 2920 2924 2928 2937 2985 2988 2989 2992 2992 2997 3001 3001 3003 3008 3010 3018 3288", "structure_Å": "Ti1 0.00 0.00 2.00; C2 2.54 -1.81 3.97; H3 2.69 -2.54 4.77; H4 2.10 -0.90 4.42; H5 1.81 -2.23 3.25; C6 3.85 -1.47 3.27; H7 4.26 -2.39 2.82; C8 4.89 -0.86 4.20; H9 5.81 -0.62 3.65; H10 5.14 -1.55 5.01; H11 4.51 0.07 4.65; O12 3.62 -0.62 2.13; H13 3.07 0.18 2.36; C14 0.76 2.09 4.44; H15 0.71 2.96 5.12; H16 -0.27 1.75 4.24; H17 1.32 1.30 4.96; C18 1.46 2.47 3.14; H19 0.86 3.27 2.65; C20 2.88 2.98 3.38; H21 3.36 3.25 2.42; H22 2.87 3.87 4.02; H23 3.48 2.20 3.87; O24 1.49 1.35 2.24; C25 -1.21 -3.89 3.36; H26 -1.94 -4.35 4.05; H27 -1.20 -4.48 2.44; H28 -0.22 -3.93 3.83; C29 -1.60 -2.44 3.08; H30 -2.60 -2.41 2.60; C31 -1.65 -1.60 4.35; H32 -0.67 -1.60 4.85; H33 -2.38 -2.02 5.06; H34 -1.94 -0.57 4.11; O35 -0.66 -1.87 2.16; N36 -1.46 0.95 2.02; Ti(s) -1.71 1.05 0.15; Ti(s) 1.36 1.74 -0.03; Ti(s) -0.88 -1.99 0.00; Ti(s) 2.12 -1.24 -0.14; N(s) 0.22 -0.11 0.07"}}, "notes": ["Whatever has over nine atoms other than H is in a wider cell than the rest. Each energy is taken against its own cell's clean slab.", "In optB88-vdW the top lies below the reactants or the products, so the barrier is only the rise to the higher of those."], "run_times": ["a search for a fragment's poses with the learned potential PET-MAD (156 atoms): 2,093 s on 16 vCPUs (AMD EPYC).", "a search for a step's saddles with the learned potential PET-MAD (156 atoms): 1,191 s on 16 vCPUs (AMD EPYC).", "rev-vdW-DF2 search for a saddle and its ends in our DFT code, with the learned potential PET-MAD choosing the steps (156 atoms): 1,727 s on 16 vCPUs (AMD EPYC).", "rev-vdW-DF2 relaxation of a slab in our DFT code (120 atoms): 53 s on 16 vCPUs (AMD EPYC).", "rev-vdW-DF2 single point on a slab in our DFT code, with a search for lower electronic states, 3 runs (120 to 156 atoms): 85 to 963 s each on 16 vCPUs (AMD EPYC, Intel Xeon).", "r²SCAN+rVV10 single point on a slab in our DFT code, with a search for lower electronic states, 2 runs (120 to 156 atoms): 297 to 324 s each on 16 vCPUs (Intel Xeon).", "optB88-vdW single point on a slab in our DFT code, with a search for lower electronic states, 2 runs (120 to 156 atoms): 43 to 63 s each on 16 vCPUs (AMD EPYC).", "RPBE single point on a slab in our DFT code, with a search for lower electronic states, 2 runs (120 to 156 atoms): 45 to 77 s each on 16 vCPUs (AMD EPYC, Intel Xeon).", "searches for saddles and their ends with a learned potential, and not DFT (156 atoms): 32 s on one shared H100.", "rev-vdW-DF2 force constants of an adsorbate by finite differences in our DFT code, 6 runs (156 atoms): 806 to 1,805 s each on 16 vCPUs (AMD EPYC, Intel Xeon)."]}